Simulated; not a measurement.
{"formula": "Nb6MnIn", "space_group": "Pm-3", "property": "electric field gradients and quadrupole couplings", "method": {"name": "r²SCAN", "program": "dft", "known_error": "In our tests on 74 crystals, none a known magnet or with a U, 83 quadrupole couplings lay typically 10% from the measured ones, but small ones can be far off, and in four salts with nearly degenerate d orbitals Fe's Mössbauer splittings were mostly 1.6 to 3 times too large."}, "notes": ["The gradients are for atoms at rest. Vzz is the tensor's principal value of largest size. A coupling is the size of eQVzz/h, for the isotope's tabulated quadrupole moment Q (Stone, IAEA, INDC(NDS)-0833, 2021).", "Spin–orbit coupling is left out, which can move the gradients at and beside In. In our tests it moved some heavy elements' by next to nothing, and Bi's in Bi₂Se₃ by over half.", "The gradients are those of the magnetic state, whose order, uneven filling of the orbitals or slight distortion can give a site a gradient or an asymmetry that the structure's symmetry forbids. Where it makes a site's atoms differ, the largest is given. An NQR line leaves out the hyperfine field of that order, which would split it.", "The remaining notes are on the crystal's structure and ground state.", "r²SCAN can give a metal moments that are too large, or that the real one lacks, and can choose the wrong order."], "values": {"sites": {"Nb": {"Vzz_1e21_V_per_m2": 10.2, "asymmetry": 0.61, "Vzz_axis": "along ⟨100⟩ (towards a neighbouring Nb)", "isotope": "93Nb", "quadrupole_coupling_size_MHz": 78.8, "highest_NQR_line_MHz": 12.7}, "Mn": {"Vzz_1e21_V_per_m2": 0.0}, "In": {"Vzz_1e21_V_per_m2": 0.0}}}, "structure": {"cell": {"a": 5.238}, "sites": [["Nb", "6f", 0.2419, 0, 0.5], ["Mn", "1a", 0, 0, 0], ["In", "1b", 0.5, 0.5, 0.5]], "relaxed_in": "r²SCAN", "starting_structure": "a calculated one from the Alexandria database"}, "ground_state": {"method": "r²SCAN", "program": "dft", "energy_above_hull_meV_per_atom": 9, "magnetic_order": "ferrimagnetic"}, "notes_on_the_results": {"notes": ["By Löwdin's projections, Nb's d orbitals hold 4.37 electrons, and dxy + dx²−y² − (dxz + dyz)/2 − dz² is −0.23, with z along the axis of Vzz. These counts move charge from anions to cations, so they compare only between sites with like neighbours, and to about 0.03 electron. A positive imbalance makes Vzz more positive, but uneven p orbitals, which aren't counted, often outweigh it."]}, "run_times": {"this_property": ["r²SCAN single point with electric field gradients, 2 runs (8 atoms, spin-polarised): 23 s (1,372 k-points) and 29 s (2,662 k-points) on 16 vCPUs (AMD EPYC).", "r²SCAN single point (8 atoms, 686 k-points, spin-polarised): 45 s on 4 vCPUs (AMD EPYC).", "Together these used 17 vCPU-minutes."]}}